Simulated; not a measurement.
{"formula": "ScMn6Ga6", "space_group": "Imm2", "property": "plasma frequency and Fermi velocity", "method": {"name": "r²SCAN", "program": "The DFT code and BoltzTraP2 26.3.1", "known_error": "In our tests on 28 metals, its plasma frequencies missed the measured ones by 13% in the median and were mostly too high, most of all in the magnets Fe and FeSn, at 1.7 and 2.6 times the measured."}, "notes": ["BoltzTraP2 interpolated the bands from 1664 irreducible k-points. The sums over the Fermi surface are at 300 K, without spin–orbit coupling. The plasma frequency is Drude's, unscreened. All electrons are taken to have one mean free path λ, which isn't calculated. Correlations that make electrons heavier are left out.", "These are the figures of the magnetic order that is given, and can change much with that order.", "The remaining notes are on the crystal's structure and ground state.", "r²SCAN can give a metal moments that are too large, or that the real one lacks, and can choose the wrong order.", "r²SCAN's large moments on Mn made several metals' volumes over 5% too large in our tests."], "structure": {"cell": {"a": 8.498, "b": 8.988, "c": 5.18}, "sites": [["Sc", "2a", 0, 0, 0], ["Mn", "4c", 0.2466, 0, 0.4975], ["Mn", "8e", 0.2456, 0.2538, 0.7655], ["Ga", "4c", 0.3379, 0, 0.9822], ["Ga", "4d", 0, 0.1659, 0.5087], ["Ga", "4d", 0, 0.3434, 0.0385]], "relaxed_in": "r²SCAN", "starting_structure": "a calculated one from the Alexandria database"}, "values": {"plasma_frequency_eV": 1.75, "rms_fermi_velocity_1e5_m_per_s": 2.02, "resistivity_times_mean_free_path_1e-16_ohm_m2": 35.5, "lowest_plasma_frequency_eV": 1.43, "highest_plasma_frequency_eV": 2.23, "resistivity_times_mean_free_path_along_best_axis_1e-16_ohm_m2": 23.2, "resistivity_times_mean_free_path_along_worst_axis_1e-16_ohm_m2": 53.6}, "ground_state": {"method": "r²SCAN", "program": "dft", "energy_above_hull_meV_per_atom": 27, "magnetic_order": "antiferromagnetic"}, "notes_on_the_results": {"notes": ["The plasma frequency is 2.23 eV along a, 1.47 along b and 1.43 along c, with a root mean square of 1.75. On their own k-mesh, these sums have 0.43 states per eV and atom at the Fermi level.", "The resistivity times λ is 23.2 × 10⁻¹⁶ Ω m² along a, 44.1 along b and 53.6 along c, with a harmonic mean of 35.5.", "The remaining notes are on the crystal's structure and ground state.", "The crystal's relaxation began in space group Immm with 13 atoms in the primitive cell, and didn't keep that symmetry."]}, "run_times": {"this_property": ["r²SCAN single point with band energies, 14 runs (26 atoms, 224 k-points, spin-polarised): from 99 s (bands at 48 k-points) to 6.0 min (bands at 320 k-points) on 16 vCPUs (AMD EPYC), summing to 65 min.", "BoltzTraP2, band interpolation and Boltzmann transport, 5 runs (26 atoms, 18 bands): from 4 s (48 irreducible k-points) to 27 s (1,664 irreducible k-points) on 4 vCPUs (AMD EPYC), summing to 45 s.", "Together these used 17 vCPU-hours."]}}